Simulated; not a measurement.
{"formula": "EuDy2S4", "space_group": "Pnma", "property": "band gap and magnetic moments under pressure", "method": {"name": "r²SCAN, from cells of slightly less and more volume with the shape and atoms relaxed, at 0 K", "program": "our DFT code", "known_error": "In our tests of r²SCAN on nine mostly stiff crystals without moments, the gap's dE/d ln V was on average 1.0 eV from the measured one and its dE/dP 7 meV per GPa, though a soft crystal's error per GPa can be many times that, and those tests say nothing of a magnet's slopes; none of those tests used our PAW files with 4f in the core."}, "notes": ["With 4f held in the core, the band edges are those of the other electrons, and the real crystal may have a 4f level between them.", "The remaining notes are on the crystal's structure and ground state.", "Dy is calculated as trivalent, with its 4f electrons held in the core, so their moment and levels are left out. Its PAW file is pslibrary's, regenerated with an added f projector that was set by agreement with VASP.", "r²SCAN can make the volume of a compound of divalent Eu 5% too small.", "r²SCAN puts europium's filled 4f states too high, so the real gap may be much wider than r²SCAN's.", "r²SCAN can choose the wrong magnetic order, or give one to a crystal that really has none."], "caution": "The crystal's structure or ground state is in some doubt; see the notes after the results.", "values": {"gap_slope_with_pressure_meV_per_GPa": -25.9, "gap_slope_with_log_volume_eV": 1.52, "least_direct_gap_slope_with_log_volume_eV": 1.52, "log_moment_slope_with_log_volume": 0.04, "hydrostatic_bulk_modulus_GPa": 58.6}, "structure": {"cell": {"a": 11.885, "b": 3.965, "c": 14.248}, "sites": [["Eu", "4c", 0.2432, 0.25, 0.1617], ["Dy", "4c", 0.0693, 0.25, 0.3896], ["Dy", "4c", 0.0813, 0.25, 0.8994], ["S", "4c", 0.0869, 0.25, 0.5797], ["S", "4c", 0.2919, 0.25, 0.8212], ["S", "4c", 0.3673, 0.25, 0.5281], ["S", "4c", 0.478, 0.25, 0.2843]], "relaxed_in": "r²SCAN", "starting_structure": "a calculated one from the Materials Project"}, "ground_state": {"method": "r²SCAN", "program": "our DFT code", "energy_above_hull_meV_per_atom": 0, "band_gap_eV": 0.18, "magnetic_order_without_the_4f_moments_of_Dy": "antiferromagnetic", "kind_of_order_is_decided_in_this_method": false}, "notes_on_the_results": {"notes": ["With 1% less and more volume (steps of 0.01 in ln V), and the shape and atoms relaxed, in the same magnetic order, the pressure changes by +0.58 and −0.59 GPa, which is a bulk modulus of 58.6 GPa. Each 1% of volume changes a by 0.54%, b by 0.21% and c by 0.24%.", "The r²SCAN gap changes by −15 meV when squeezed and by +16 meV when stretched, so dE/d ln V is 1.52 eV and dE/dP is −25.9 meV per GPa.", "The gap stays direct, so the least direct gap has nearly the same slope.", "The integral of the spin density's size, which is 1.02 μB per atom, changes by −0.04% when squeezed and by +0.03% when stretched, so d ln m/d ln V is 0.04.", "The remaining notes are on the crystal's structure and ground state.", "Learned potentials relaxed some other structures of this formula and put them higher, and DFT didn't calculate them, so one may still be lower.", "The magnetic order is undecided, since the lowest states are too close to rank with confidence."]}, "run_times": {"this_property": ["Our DFT code, r²SCAN relaxation in a fixed cell, 8 runs (28 atoms, 56 k-points, spin-polarised): from 1.8 min (4 steps) to 2.8 min (5 steps) on 16 vCPUs (AMD EPYC), summing to 19 min.", "Our DFT code, r²SCAN single point with band energies, 3 runs (28 atoms, 56 k-points, bands at 74 k-points, spin-polarised): 98 s to 2.2 min each on 16 vCPUs (AMD EPYC), summing to 5.8 min.", "Together these used 6.6 vCPU-hours."]}}